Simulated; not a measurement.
{"formula": "Cu3(C8H3O6N)2(OH)2·8H2O", "space_group": "P-1", "property": "a calculation that gave no result", "of": {"calculation": "magnetocrystalline anisotropy", "settings": {"functional": "r2SCAN", "self-consistent": false}}, "method": {"name": "magnetocrystalline anisotropy, for the crystal as relaxed in r²SCAN+rVV10", "program": "dft"}, "notes": ["The remaining notes are on the crystal's structure and ground state.", "r²SCAN binds monovalent Cu in oxides too weakly against divalent Cu and the metal, by about 0.1 eV for each Cu atom in our test against measurement. So it makes Cu₂O unstable against CuO and Cu, though the real one is stable.", "Without a U, the gap in r²SCAN+rVV10 of a compound with moments on an open d shell can be several times too narrow.", "r²SCAN+rVV10 can choose the wrong magnetic order, or give one to a crystal that really has none."], "caution": "The crystal's structure or ground state is in some doubt; see the notes after the results.", "structure": {"cell": {"a": 7.262, "b": 7.916, "c": 11.165, "alpha": 74.81, "beta": 82.99, "gamma": 76.18}, "sites": [["N", "2i", 0.4204, 0.4019, 0.4153], ["H", "2i", 0.0877, 0.4787, 0.6429], ["H", "2i", 0.1065, 0.563, 0.7531], ["H", "2i", 0.0671, 0.205, 0.4874], ["H", "2i", 0.0989, 0.2648, 1.0148], ["H", "2i", 0.232, 0.5079, 0.9914], ["H", "2i", 0.2584, 0.0878, 0.3147], ["H", "2i", 0.4055, 0.8166, 0.1238], ["H", "2i", 0.3591, 0.7576, 0.0066], ["H", "2i", 0.3398, 0.3773, 0.107], ["H", "2i", 0.3016, 0.1669, 0.8787], ["H", "2i", 0.4955, 0.8001, 0.364], ["H", "2i", 0.4429, 1.0008, 0.8414], ["Cu", "1a", 0, 0, 0], ["Cu", "2i", 0.1249, 0.634, 0.1819], ["C", "2i", 0.0666, 0.0565, 0.7302], ["C", "2i", 0.1684, 0.0779, 0.5067], ["C", "2i", 0.1867, 0.981, 0.63], ["C", "2i", 0.2757, 0.0125, 0.4104], ["C", "2i", 0.317, 0.8163, 0.6602], ["C", "2i", 0.3407, 0.7133, 0.7947], ["C", "2i", 0.4074, 0.8518, 0.4375], ["C", "2i", 0.4282, 0.7585, 0.561], ["O", "2i", -0.024, 0.2173, 0.7005], ["O", "2i", 0.0129, 0.5407, 0.7028], ["O", "2i", 0.0656, 0.9513, 0.8362], ["O", "2i", 0.0957, 0.2149, 0.945], ["O", "2i", 0.2147, 0.4531, 0.0821], ["O", "2i", 0.302, 0.7846, 0.0857], ["O", "2i", 0.2499, 0.5926, 0.839], ["O", "2i", 0.3119, 0.4382, 0.5029], ["O", "2i", 0.4067, 0.4939, 0.308], ["O", "2i", 0.452, 0.7581, 0.8536], ["O", "2i", 0.4268, 0.1291, 0.8326]], "relaxed_in": "r²SCAN+rVV10", "starting_structure": "a measured one from the Crystallography Open Database"}, "ground_state": {"method": "r²SCAN+rVV10", "program": "dft", "energy_above_hull_meV_per_atom": 226, "magnetic_order": "ferrimagnetic", "kind_of_order_is_decided_in_this_method": false}, "notes_on_the_results": {"notes": ["The anisotropy is not settled, since second variation couldn't be solved, and self-consistent runs alone aren't made for an order of so low a symmetry. The finest k-mesh has 18 points, with a smearing of 0.05 eV.", "The remaining notes are on the crystal's structure and ground state.", "The crystal's relaxation moved far from the starting structure.", "The magnetic order is undecided, since the lowest states are too close to rank with confidence."]}, "run_times": {"this_calculation": ["r²SCAN single point with force-theorem magnetic anisotropy, stopped by an error (67 atoms, 18 k-points, spin-polarised): 2.7 min on 16 vCPUs (Intel Xeon).", "r²SCAN single point (67 atoms, 18 k-points, spin-polarised): 77 s on 16 vCPUs (Intel Xeon).", "pymatgen, Ewald sums of magnetic dipoles: 1 s on 4 vCPUs (AMD EPYC).", "Together these used 63 vCPU-minutes."]}}